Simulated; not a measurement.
{"formula": "AgNb14O36", "space_group": "Immm", "property": "band gap", "method": {"name": "HSE06, without phonons or spin–orbit coupling", "program": "dft", "known_error": "We have no test on such magnets, and in our tests on 44 magnetic insulators of 3d metals HSE06 missed the measured gap by 0.7 eV on average."}, "notes": ["Coordinates of k are in the reciprocal axes of the conventional cell.", "The remaining notes are on the crystal's structure and ground state.", "Without a U, r²SCAN can turn an insulating oxide or halide with moments into a metal.", "r²SCAN can give a metal moments that are too large, or that the real one lacks, and can choose the wrong order."], "caution": "The crystal's structure or ground state is in some doubt; see the notes after the results.", "structure": {"cell": {"a": 3.796, "b": 14.542, "c": 26.085}, "sites": [["Ag", "2a", 0, 0, 0], ["Nb", "4h", 0, 0.1828, 0.5], ["Nb", "4i", 0, 0, 0.1894], ["Nb", "4i", 0, 0, 0.3965], ["Nb", "8l", 0, 0.1913, 0.2933], ["Nb", "8l", 0, 0.3766, 0.3969], ["O", "4g", 0, 0.2967, 0], ["O", "4j", 0.5, 0, 0.0561], ["O", "4j", 0.5, 0, 0.164], ["O", "4j", 0.5, 0, 0.387], ["O", "8l", 0, 0.0933, 0.1167], ["O", "8l", 0, 0.0963, 0.232], ["O", "8l", 0, 0.0983, 0.4454], ["O", "8l", 0, 0.0993, 0.3382], ["O", "8l", 0, 0.2912, 0.2253], ["O", "8l", 0, 0.2928, 0.3405], ["O", "8l", 0, 0.299, 0.4487]], "relaxed_in": "r²SCAN", "starting_structure": "a calculated one from the Materials Project"}, "values": {"band_gap_eV": 0.49, "gap_type": "direct", "valence_top_at": "zone-boundary point k = (0.5, 0, 0.5)", "conduction_bottom_at": "zone-boundary point k = (0.5, 0, 0.5)", "least_direct_gap_eV": 0.49, "sizes_of_the_largest_moments_within_atomic_spheres_μB": {"Ag": 0.38, "O": 0.3}}, "ground_state": {"method": "r²SCAN", "program": "dft", "energy_above_hull_meV_per_atom": 19, "band_gap_eV": 0.0, "magnetic_order": "ferromagnetic", "kind_of_order_is_decided_in_this_method": false}, "notes_on_the_results": {"notes": ["Both edges belong to the minority spin.", "The remaining notes are on the crystal's structure and ground state.", "The magnetic order is undecided, since the lowest states are too close to rank with confidence.", "The gap depends on the order: in r²SCAN and on the same k-points, another state, with opposed spins and no net moment, has a gap of 0.38 eV.", "The ground state's Fermi level lies about 0.6 eV below a gap of about 1.7 eV, with 1 hole between them for every 51 atoms."]}, "run_times": {"this_property": ["HSE06 single point with band energies, 2 runs (51 atoms, 15 k-points, bands at 5 k-points, spin-polarised): 1.9 to 2.2 min each on 32 vCPUs (AMD EPYC).", "PBEsol+U single point, 2 runs (51 atoms, 5 k-points, spin-polarised): 19 to 44 s each on 4 vCPUs (Intel Xeon).", "PBEsol+U search for the lowest filling of the orbitals (51 atoms, 5 k-points, spin-polarised, light settings): 2.0 min on 4 vCPUs (Intel Xeon 6975P-C).", "HSE06 single point with band energies, with its SCF unconverged (51 atoms, 15 k-points, bands at 5 k-points, spin-polarised): 3.5 min on 32 vCPUs (AMD EPYC).", "HSE06 single point with band energies (51 atoms, 15 k-points, bands at 5 k-points, spin-polarised): 16 min on 32 vCPUs (AMD EPYC).", "Together these used 13 vCPU-hours."]}}